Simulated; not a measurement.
{"reaction": "[Cu(C₄H₄O₅)(H₂O)₅] + e⁻ ⇌ [Cu(C₄H₄O₅)(H₂O)₂]⁻ + 3 H₂O", "what": "Reduction of Cu(II) with 1 × L-malate, at a net charge of 0, to Cu(I), with no proton", "ligand": {"name": "L-malate", "as_a_neutral_molecule": "C₄H₆O₅", "SMILES_without_its_movable_protons,_and_with_its_donors_numbered": "[O-:1][C@@H](CC([O-:4])=[O:5])C([O-:2])=[O:3]"}, "about": "An equilibrium in water at 25 °C and infinite dilution, of the sort that decides what wet etches, cleans and polishes dissolve and keep in solution. A complex here has one central atom, and is given in its lowest form found, with whatever number of bound waters that has. Ions and ligands are crossed to fill series, so many of these species would really precipitate, polymerise or react further, or form too slowly to be seen, and none of that is considered.", "series": ["Reduction of M(II) with 1 × L-malate, at a net charge of 0, to M(I), with no proton", "Reduction of Cu(II) with 1 × L, at a net charge of 0, to Cu(I), with no proton", "Reduction of Cu(II) with n × L-malate, at a net charge of +2 − 2n, to Cu(I), with no proton", "Reduction of Cu(II) with 1 × L-malate, at a net charge of q, to Cu(I), with no proton"], "method": {"solvent": "There are two models of the water, both inside a continuum. The fuller one gives each solute 12 explicit outer waters, beyond any that are bound to its centre. The other has no outer waters. The continuum has no hydrogen bonds, and hydrates small or highly charged ions too weakly, so without outer waters a reaction that neutralises charge is often too favourable by many powers of ten.", "structures": "The learned potential OrbMol-v2, with a cheap continuum and corrections from DFT, searched the number of bound waters, the donors, the protons' places, the shape and the conformation. The lowest forms were then relaxed in B3LYP-D4 by PySCF, in C-PCM water with SMD's radii, with def2-SVP on H to F, def2-TZVP on heavier atoms (less the main groups' f functions), and diffuse functions on N, chalcogens and halogens. They were ranked by their free energy in ωB97M-V, the main method, less 8 kJ/mol for each bound water, which is our estimate of its gain from outer waters. The lowest was given outer waters, as were any close second and any likely form with one or two more bound waters, which may last only among outer ones. The lowest of those was then taken, by that method and the potential's vibrations, or by DFT's own where those were in doubt. It's used in every method. The model with no outer waters uses the form from which that cluster was begun, which needn't be its own lowest. Except under its clusters, a species is described below as it is with no outer waters.", "outer_waters": "The learned potential searched about 250 arrangements of the outer waters on that form, and B3LYP-D4 relaxed the whole of the likeliest cluster in which the solute keeps its protons and ligands. Its vibrations are from one-sided differences of DFT's forces, less the potential's estimate of their anharmonic error. A solute X has the chemical potential of X(H₂O)₁₂, less that of (H₂O)₁₂ at a twelfth of the liquid's concentration. One minimum so stands for the liquid's many arrangements. Bound waters may come off as it relaxes, which leaves more than 12 outer ones, and those further ones are subtracted at water's own chemical potential. The solute's conformation isn't searched again among the waters, so it may keep an inner hydrogen bond that they would really open. A free ligand, or an ion with only water's ligands, usually has the mean of two or three independent searches. Any CCSD(T) value with outer waters is ωB97M-V's, plus what CCSD(T) changes in the reaction without them, in which each proton is for this counted as H₃O⁺ less H₂O. There is none if a species has another form among the waters.", "free_energies": "All methods share the terms for nuclear motion: a rigid rotor with B3LYP-D4's unscaled harmonic vibrations, from differences of its forces, with Grimme's free-rotor entropy for modes under about 100 cm⁻¹. Small imaginary wavenumbers, which waters' nearly free turns often give, count as real. The terms include the spin's multiplicity and the symmetry number, which for a complex and its clusters is that of its donors on the nearest ideal polyhedron, halved if it's chiral and its ligand isn't. A linear complex has the whole molecule's, if that is larger. Other forms, conformers and orbital degeneracy aren't counted. Solutes are at 1 mol/L, and water is the pure liquid.", "energies": "Final energies are single points by PySCF, in the def2-TZVPD basis with density fitting, in SMD's continuum of water at 25 °C, with SMD18's radii for Br and I and at least 2 Å for each metal. Elements past Kr have def2's scalar-relativistic core potentials, and there is no other relativity, no spin–orbit coupling and no counterpoise correction. The second continuum is C-PCM, with 1.2 times the van der Waals radii (1.32 Å for H, and at least 2.4 Å for metals) and no surface tensions. The values in a vacuum are on the same structures. There most ions with two or more negative charges don't bind their last electrons, which only the basis holds in. Open shells are unrestricted. Several fillings of the centre's open shell were tried where its levels lie close.", "water": "With outer waters, a water molecule's chemical potential is the step from (H₂O)₁₂ to (H₂O)₁₃, by the means of about 16 searches of each. Without them, it's that of one molecule in the continuum, at 55.34 mol/L.", "protons": "With outer waters, the proton's chemical potential is calculated, as the step from (H₂O)₁₂ to H⁺(H₂O)₁₂. Without them it isn't calculated: its hydration free energy is −1112.5 kJ/mol, which Tissandier and colleagues derived from measurements (as given by Kelly, Cramer and Truhlar, J. Phys. Chem. B 111, 408).", "electrons": "The electron is at the standard hydrogen electrode, with H₂ gas at 1 bar calculated in the same method.", "properties": "Charges, spins and Wiberg's bond orders are of ωB97M-V's orbitals in SMD, in intrinsic atomic orbitals that are built on the free atoms' Hartree–Fock orbitals. The frontier levels are that calculation's too, where the lowest empty one is often a diffuse state, and the dipole is about the centre of mass.", "tests": "Of 464 species that were searched again with twice the starts, 13 came out over 14 kJ/mol lower with outer waters, which is 2.5 powers of ten in a constant, and 13 as much higher. The largest fall was 25 kJ/mol. Of 925 searches of outer waters on ions that had several, 1 ended over 25 kJ/mol above their middle one, or the lower of two. Such a stray is left out, but wouldn't be noticed in a complex with a ligand, which nearly always has only one. In 189 reactions with no outer waters, ωB97M-V/def2-QZVPPD was 2.9 kJ/mol from the main method on average (4.2% of their free energies' mean size). In 189 reactions with no outer waters, ωB97M-V by Psi4 was 0.9 kJ/mol from the main method on average (1.3% of their free energies' mean size).", "runs": "The runs below include those on rival forms, whose warnings needn't apply to the forms that are used."}, "results": [{"model": "with 12 outer waters", "equation": "[Cu(C₄H₄O₅)(H₂O)₅] + e⁻ ⇌ [Cu(C₄H₄O₅)(H₂O)₂]⁻ + 3 H₂O", "known_error": "Against 76 potentials that were measured, or follow from measured constants, ωB97M-V's values with 12 outer waters were 0.20 V off on average (34% of their mean size), with a mean error of +0.12. The other methods' average misses were: PBE0-D3(BJ) 0.19, r²SCAN-D4 0.31, CCSD(T) 0.08 (on 12). Between like-charged cases that differ only in the ion or the ligand, the 104 changes were off by 35% of their measured mean size, and 96% of the 83 of 0.2 V or more had the right sign. Within one oxidation state, the 46 changes were off by 14% of their measured mean size, and 100% of the 35 of 0.2 V or more had the right sign. The check of ωB97M-V, whose marks were 0.3 V, 50% and 85%, was passed. For the 5 with this case's charges, the mean error was +0.05, with a standard deviation of 0.33. For the 12 with this ion, the mean error was −0.09, with a standard deviation of 0.09. Too few have this ligand to give an error for those.", "scatter": "Independent searches of one solute's outer waters scatter by about 6 kJ/mol, which here is a standard deviation of about 0.08 in the value.", "standard potential against the hydrogen electrode, in V": {"ωB97M-V": -0.09, "PBE0-D3(BJ)": 0.09, "r²SCAN-D4": -0.2}, "agreement": "The 3 methods differ in sign, and span 0.29. They share the structures and the model of the water, whose errors aren't in that spread."}, {"model": "with no outer waters", "equation": "[Cu(C₄H₄O₅)(H₂O)₅] + e⁻ ⇌ [Cu(C₄H₄O₅)(H₂O)₃]⁻ + 2 H₂O", "known_error": "Against 76 potentials that were measured, or follow from measured constants, ωB97M-V's values with no outer waters were 0.47 V off on average (83% of their mean size), with a mean error of +0.43. The other methods' average misses were: PBE0-D3(BJ) 0.36, r²SCAN-D4 0.27, LC-ωPBE-D3(BJ) 0.44, CCSD(T) 0.29 (on 12). Between like-charged cases that differ only in the ion or the ligand, the 104 changes were off by 29% of their measured mean size, and 99% of the 83 of 0.2 V or more had the right sign. Within one oxidation state, the 46 changes were off by 18% of their measured mean size, and 100% of the 35 of 0.2 V or more had the right sign. The check of ωB97M-V, whose marks were 0.3 V, 50% and 85%, was missed. For the 5 with this case's charges, the mean error was +0.32, with a standard deviation of 0.23. For the 12 with this ion, the mean error was +0.38, with a standard deviation of 0.18. Too few have this ligand to give an error for those.", "standard potential against the hydrogen electrode, in V": {"ωB97M-V": 0.28, "PBE0-D3(BJ)": 0.08, "r²SCAN-D4": -0.13, "LC-ωPBE-D3(BJ)": 0.35}, "agreement": "The 4 methods differ in sign, and span 0.48, or 171% of ωB97M-V's value. They share the structures and the model of the water, whose errors aren't in that spread.", "in_another_continuum": {"ωB97M-V in C-PCM": 0.25}}], "free_energy's_parts_kJ_per_mol, with H₂ as the reductant": {"ωB97M-V energy in a vacuum": 1360.1, "ωB97M-V SMD solvation": -180.0, "the protons' cited hydration": -1112.5, "B3LYP-D4 nuclear motion, with spin and symmetry": -94.4, "total with no outer waters": -26.9, "ωB97M-V change to the model with outer waters": 35.3, "total with 12 outer waters": 8.4}, "species": [{"species": "[Cu(C₄H₄O₅)(H₂O)₅]", "spin": "doublet", "spins_tried": ["doublet"], "ωB97M-V_⟨S²⟩": 0.752, "coordination_number": 6, "shape": "octahedral", "opposite_each_other": ["H₂O and H₂O", "H₂O and H₂O", "H₂O and carboxyl O (like atom 4) of C₄H₄O₅"], "bonds_to_the_centre": [{"donor": "carboxyl O (like atom 4) of C₄H₄O₅", "B3LYP-D4_lengths_Å": [1.962], "ωB97M-V_bond_orders": [0.23]}, {"donor": "H₂O", "B3LYP-D4_lengths_Å": [2.025, 2.037, 2.046, 2.358, 2.384], "ωB97M-V_bond_orders": [0.19, 0.17, 0.16, 0.07, 0.07]}], "ωB97M-V_charges_e": {"Cu": 1.44, "C₄H₄O₅": -1.57, "H₂O, on average": 0.03}, "ωB97M-V_spin_on_the_centre": 0.79, "the_ligands'_movable_protons_are_on": {"alcohol O": 1}, "most_positive_proton": {"on": "O", "ωB97M-V_charge_e": 0.439, "B3LYP-D4_bond_length_Å": 0.972}, "ωB97M-V_levels_eV": {"highest filled": -9.866, "lowest empty": -0.633}, "ωB97M-V_dipole_D": 19.57, "ωB97M-V_SMD_solvation_energy_kJ_per_mol": -232.3, "B3LYP-D4_zero_point_energy_kJ_per_mol": 551.8, "symmetry_number": 4, "searched": {"relaxations by the learned potential": 264, "constitutions ranked by DFT": 32, "forms that DFT began to relax": 9}, "other_forms": [{"form": "[Cu(C₄H₄O₅)(H₂O)₃]", "spin": "doublet", "shape": "octahedral", "donors": {"alcohol OH of C₄H₄O₅": 1, "carboxyl O (like atom 4) of C₄H₄O₅": 1, "carboxyl O (like atom 2) of C₄H₄O₅": 1, "H₂O": 3}, "the_ligands'_movable_protons_are_on": {"alcohol O, bound to the centre": 1}, "free_energy_above_it_with_no_outer_waters_kJ_per_mol": {"ωB97M-V": -18.1, "PBE0-D3(BJ)": -16.0, "r²SCAN-D4": -13.5, "LC-ωPBE-D3(BJ)": -27.0}}, {"form": "[Cu(C₄H₄O₅)(H₂O)₂]", "spin": "doublet", "shape": "square pyramidal", "donors": {"alcohol OH of C₄H₄O₅": 1, "carboxyl O (like atom 4) of C₄H₄O₅": 1, "carboxyl O (like atom 2) of C₄H₄O₅": 1, "H₂O": 2}, "the_ligands'_movable_protons_are_on": {"alcohol O, bound to the centre": 1}, "free_energy_above_it_with_no_outer_waters_kJ_per_mol": {"ωB97M-V": -14.1, "PBE0-D3(BJ)": -15.5, "r²SCAN-D4": -11.0, "LC-ωPBE-D3(BJ)": -29.3}}], "B3LYP-D4_harmonic_wavenumbers_cm⁻¹": "86i 39 53 56 60 76 90 100 106 114 135 142 151 153 166 188 203 212 215 243 263 277 286 305 317 338 364 376 379 393 412 439 440 458 510 514 546 612 627 648 656 668 703 720 832 870 901 920 960 1028 1043 1095 1197 1234 1322 1339 1353 1378 1439 1442 1559 1576 1577 1580 1598 1605 1606 2984 3024 3065 3124 3195 3407 3618 3734 3766 3783 3794 3808 3817 3844", "B3LYP-D4_atoms_Å": "Cu 0.000 0.000 0.000; O -3.019 3.010 -2.154; C -2.127 3.716 -1.301; C -2.423 3.432 0.175; C -1.853 2.127 0.707; O -1.491 1.264 -0.167; O -1.746 1.961 1.945; C -0.666 3.387 -1.671; O -0.488 2.671 -2.700; O 0.242 3.841 -0.930; H -2.257 4.801 -1.464; H -3.515 3.422 0.327; H -2.032 4.243 0.806; O 1.576 1.763 0.298; O -0.307 -0.206 1.991; O 1.618 -1.250 0.044; O 0.248 0.190 -2.013; O -1.367 -1.883 -0.384; H 2.429 -0.755 0.253; H -1.064 -2.422 -1.132; H 1.163 0.025 -2.290; H 1.169 2.552 -0.134; H 0.511 -0.102 2.504; H -2.443 2.560 -2.804; H 0.030 1.116 -2.317; H 1.643 1.998 1.235; H 1.551 -1.936 0.731; H -0.872 0.608 2.181; H -1.383 -2.495 0.368", "forms_compared_with_outer_waters": {"about": "Each is from its own search, and as DFT left it. Their free energies are by ωB97M-V and the learned potential's vibrations, and are unsure by about 10 kJ/mol. ", "forms": [{"form": "[Cu(C₄H₄O₅)(H₂O)₅]", "spin": "doublet", "shape": "octahedral", "donors": {"carboxyl O (like atom 4) of C₄H₄O₅": 1, "H₂O": 5}, "the_ligands'_movable_protons_are_on": {"alcohol O": 1}, "free_energy_kJ_per_mol": 0}, {"form": "[Cu(C₄H₄O₅)(H₂O)₃]", "spin": "doublet", "shape": "octahedral", "donors": {"alcohol OH of C₄H₄O₅": 1, "carboxyl O (like atom 4) of C₄H₄O₅": 1, "carboxyl O (like atom 2) of C₄H₄O₅": 1, "H₂O": 3}, "the_ligands'_movable_protons_are_on": {"alcohol O, bound to the centre": 1}, "free_energy_kJ_per_mol": 4}]}, "its_clusters_with_outer_waters": [{"hydrogen_bonds_given_to_the_outer_waters": 7, "hydrogen_bonds_taken_from_them": 8, "ωB97M-V_charge_on_them_e": 0.0, "B3LYP-D4_bonds_to_the_centre_Å": {"carboxyl O (like atom 4) of C₄H₄O₅": [1.961], "H₂O": [1.999, 2.008, 2.027, 2.42, 2.565]}, "ωB97M-V_chemical_potential_less_that_with_no_outer_waters_kJ_per_mol": -30.4}], "the_first_cluster's_B3LYP-D4_atoms_Å": "Cu 0.000 0.000 0.000; O -2.975 2.820 -2.392; C -2.206 3.628 -1.505; C -2.581 3.355 -0.047; C -2.005 2.078 0.534; O -1.461 1.275 -0.286; O -2.077 1.874 1.776; C -0.706 3.433 -1.790; O -0.404 2.711 -2.786; O 0.124 3.999 -1.037; H -2.424 4.691 -1.713; H -3.679 3.311 0.039; H -2.259 4.189 0.591; O 1.519 2.037 0.353; O -0.197 -0.052 1.988; O 1.468 -1.368 0.084; O 0.312 0.153 -1.997; O -1.523 -1.873 -0.168; H 2.334 -0.956 0.311; H -1.531 -2.065 -1.134; H 1.288 0.099 -2.232; H 1.159 2.741 -0.229; H 0.667 0.120 2.454; H -2.326 2.406 -2.996; H 0.014 1.041 -2.311; H 1.519 2.429 1.255; H 1.229 -2.049 0.758; H -0.823 0.683 2.191; H -0.990 -2.572 0.263; O -0.954 3.889 3.223; H -1.391 4.082 4.066; H -1.492 3.188 2.782; O -4.854 4.292 -3.785; H -5.579 3.685 -3.997; H -4.198 3.736 -3.303; O 3.560 0.330 0.134; H 2.932 1.093 0.229; H 4.380 0.577 0.586; O 1.613 3.052 2.940; H 2.208 3.807 3.068; H 0.702 3.381 3.147; O -3.234 -0.947 1.790; H -2.965 -0.019 1.911; H -2.723 -1.241 1.001; O -0.121 5.686 1.152; H -0.102 5.081 0.377; H -0.440 5.129 1.889; O 0.210 -3.240 1.593; H -0.420 -3.033 2.331; H 0.434 -4.178 1.683; O -1.318 -1.895 -2.915; H -0.676 -1.168 -2.745; H -0.795 -2.606 -3.314; O 2.889 0.221 -2.605; H 2.820 1.164 -2.894; H 3.302 0.251 -1.716; O -1.704 -2.593 3.444; H -2.270 -1.963 2.933; H -1.349 -2.069 4.178; O 2.282 2.777 -3.425; H 1.323 2.793 -3.179; H 2.683 3.482 -2.895; O 2.170 0.381 3.166; H 2.798 0.205 2.446; H 2.092 1.363 3.192"}, {"species": "[Cu(C₄H₄O₅)(H₂O)₃]⁻", "spin": "singlet", "coordination_number": 4, "shape": "irregular, and nearest to seesaw", "opposite_each_other": ["H₂O and carboxyl O (like atom 4) of C₄H₄O₅"], "bonds_to_the_centre": [{"donor": "carboxyl O (like atom 4) of C₄H₄O₅", "B3LYP-D4_lengths_Å": [1.968], "ωB97M-V_bond_orders": [0.2]}, {"donor": "H₂O", "B3LYP-D4_lengths_Å": [2.018, 2.324, 2.458], "ωB97M-V_bond_orders": [0.15, 0.06, 0.05]}], "ωB97M-V_charges_e": {"Cu": 0.72, "C₄H₄O₅": -1.71, "H₂O, on average": -0.0}, "the_ligands'_movable_protons_are_on": {"alcohol O": 1}, "most_positive_proton": {"on": "O", "ωB97M-V_charge_e": 0.436, "B3LYP-D4_bond_length_Å": 0.972}, "ωB97M-V_levels_eV": {"highest filled": -8.129, "lowest empty": 0.644}, "ωB97M-V_dipole_D": 19.04, "ωB97M-V_SMD_solvation_energy_kJ_per_mol": -350.6, "B3LYP-D4_zero_point_energy_kJ_per_mol": 416.4, "symmetry_number": 1, "searched": {"relaxations by the learned potential": 264, "constitutions ranked by DFT": 32, "forms that DFT began to relax": 9}, "other_forms": [{"form": "[Cu(C₄H₄O₅)(H₂O)]⁻", "spin": "singlet", "shape": "T-shaped", "donors": {"alcohol OH of C₄H₄O₅": 1, "carboxyl O (like atom 2) of C₄H₄O₅": 1, "H₂O": 1}, "the_ligands'_movable_protons_are_on": {"alcohol O, bound to the centre": 1}, "free_energy_above_it_with_no_outer_waters_kJ_per_mol": {"ωB97M-V": -10.1, "PBE0-D3(BJ)": -12.5, "r²SCAN-D4": -4.7, "LC-ωPBE-D3(BJ)": -19.6}}, {"form": "[Cu(C₄H₄O₅)(H₂O)₂]⁻", "spin": "singlet", "shape": "T-shaped", "donors": {"carboxyl O (like atom 4) of C₄H₄O₅": 1, "H₂O": 2}, "the_ligands'_movable_protons_are_on": {"alcohol O": 1}, "free_energy_above_it_with_no_outer_waters_kJ_per_mol": {"ωB97M-V": 6.2, "PBE0-D3(BJ)": 6.0, "r²SCAN-D4": 8.5, "LC-ωPBE-D3(BJ)": 2.5}}], "B3LYP-D4_harmonic_wavenumbers_cm⁻¹": "16i 28 33 48 57 62 66 79 102 112 122 131 161 194 214 240 269 284 293 314 347 392 420 427 428 456 510 532 567 637 684 704 757 768 859 870 972 996 1071 1086 1160 1232 1277 1347 1360 1420 1441 1460 1557 1582 1599 1602 1602 3053 3059 3124 3220 3432 3576 3753 3817 3818 3822", "B3LYP-D4_atoms_Å": "Cu 0.000 0.000 0.000; O -2.952 5.557 -1.021; C -2.121 4.537 -0.482; C -2.672 3.155 -0.877; C -2.014 2.010 -0.123; O -1.377 1.147 -0.812; O -2.135 1.973 1.129; C -0.669 4.743 -0.968; O -0.491 5.648 -1.825; O 0.229 4.006 -0.479; H -2.119 4.619 0.618; H -3.744 3.150 -0.624; H -2.570 3.008 -1.962; O 1.301 -1.539 0.105; O 1.326 1.785 0.677; O -0.875 -0.087 2.295; H 0.889 2.577 0.284; H -1.499 -0.826 2.353; H 1.378 -1.908 1.000; H -1.410 0.675 1.940; H 1.088 -2.297 -0.463; H -2.364 6.050 -1.631; H 2.207 1.762 0.275", "forms_compared_with_outer_waters": {"about": "Each is from its own search, and as DFT left it. Their free energies are by ωB97M-V and the learned potential's vibrations, and are unsure by about 10 kJ/mol. ", "forms": [{"form": "[Cu(C₄H₄O₅)(H₂O)₂]⁻", "spin": "singlet", "shape": "T-shaped", "donors": {"carboxyl O (like atom 4) of C₄H₄O₅": 1, "H₂O": 2}, "the_ligands'_movable_protons_are_on": {"alcohol O": 1}, "free_energy_kJ_per_mol": 0}, {"form": "[Cu(C₄H₄O₅)(H₂O)]⁻", "spin": "singlet", "shape": "T-shaped", "donors": {"alcohol OH of C₄H₄O₅": 1, "carboxyl O (like atom 2) of C₄H₄O₅": 1, "H₂O": 1}, "the_ligands'_movable_protons_are_on": {"alcohol O, bound to the centre": 1}, "free_energy_kJ_per_mol": 10}]}, "its_clusters_with_outer_waters": [{"its_form_in_this_cluster": {"form": "[Cu(C₄H₄O₅)(H₂O)₂]⁻", "spin": "singlet", "shape": "T-shaped", "donors": {"carboxyl O (like atom 4) of C₄H₄O₅": 1, "H₂O": 2}, "the_ligands'_movable_protons_are_on": {"alcohol O": 1}}, "hydrogen_bonds_given_to_the_outer_waters": 3, "hydrogen_bonds_taken_from_them": 8, "ωB97M-V_charge_on_them_e": -0.24, "B3LYP-D4_bonds_to_the_centre_Å": {"carboxyl O (like atom 4) of C₄H₄O₅": [1.976], "H₂O": [1.996, 2.211]}, "ωB97M-V_chemical_potential_less_that_with_no_outer_waters_kJ_per_mol": -20.2}], "the_first_cluster's_B3LYP-D4_atoms_Å": "Cu 0.000 0.000 0.000; O -3.467 5.217 0.564; C -2.521 4.168 0.729; C -3.020 2.898 0.008; C -2.207 1.668 0.359; O -1.524 1.120 -0.573; O -2.223 1.242 1.539; C -1.157 4.635 0.185; O -1.152 5.695 -0.484; O -0.145 3.917 0.436; H -2.411 3.955 1.804; H -4.054 2.722 0.342; H -3.023 3.062 -1.078; O 1.025 -1.713 -0.012; O 1.134 1.562 1.079; O -1.671 -1.294 2.535; H 0.616 2.389 0.950; H -2.094 -1.929 1.909; H 1.115 -1.982 0.941; H -1.810 -0.403 2.137; H 0.429 -2.384 -0.441; H -3.010 5.876 -0.001; H 1.952 1.676 0.530; O 0.897 -2.074 2.641; H -0.068 -1.817 2.660; H 0.960 -2.929 3.093; O 1.886 0.434 3.505; H 1.619 0.918 2.691; H 1.618 -0.489 3.314; O -1.726 -1.047 -2.630; H -1.915 -0.379 -1.945; H -0.893 -0.715 -3.054; O 3.238 1.824 -0.630; H 3.094 1.011 -1.165; H 2.775 2.550 -1.105; O -0.446 2.410 -2.795; H -0.884 2.046 -1.993; H 0.286 2.967 -2.450; O -3.939 2.209 3.450; H -3.324 1.878 2.750; H -4.164 1.422 3.967; O 0.569 0.023 -3.688; H 0.292 0.931 -3.408; H 1.328 -0.204 -3.108; O 1.622 3.858 -1.586; H 1.889 4.736 -1.895; H 1.036 4.010 -0.794; O -6.025 4.740 -0.426; H -5.122 4.906 -0.070; H -6.539 5.518 -0.164; O -0.871 -3.173 -1.224; H -0.728 -3.940 -1.799; H -1.210 -2.439 -1.810; O 2.692 -0.599 -1.930; H 2.258 -1.126 -1.222; H 3.427 -1.141 -2.254; O -2.761 -3.131 0.779; H -2.094 -3.244 0.060; H -2.842 -4.005 1.189"}], "run_times": ["a search by a learned potential (OrbMol-v2, with a cheap continuum), with single points and forces by B3LYP-D4 in C-PCM water in PySCF, 2 runs (23 to 29 atoms): 521 to 952 s each on 16 vCPUs (AMD EPYC).", "relaxation of the likeliest forms by B3LYP-D4 in C-PCM water, in PySCF, 2 runs (29 atoms): 352 to 1,450 s each on 16 vCPUs (AMD EPYC).", "a search by a learned potential (OrbMol-v2, with a cheap continuum), with single points by B3LYP-D4 in C-PCM water in PySCF (3 atoms): 18 s on 8 vCPUs (AMD EPYC).", "relaxation of the likeliest forms by B3LYP-D4 in C-PCM water, in PySCF (3 atoms): 17 s on 4 vCPUs (AMD EPYC).", "vibrations by B3LYP-D4 in C-PCM water, in PySCF, 2 runs (2 to 3 atoms): 5 to 7 s each on 4 vCPUs (AMD EPYC).", "def2-TZVPD single points in PySCF, in four functionals in SMD water, and in ωB97M-V also in C-PCM and a vacuum, 8 runs (2 to 23 atoms): 5 to 2,213 s each on 4 vCPUs (AMD EPYC).", "def2-TZVPD single points in PySCF, in four functionals in SMD water, and in ωB97M-V also in C-PCM and a vacuum, 2 runs (26 to 29 atoms): 1,117 to 1,439 s each on 8 vCPUs (AMD EPYC).", "vibrations by B3LYP-D4 in C-PCM water, in PySCF, 5 runs (17 to 23 atoms): 267 to 931 s each on 16 vCPUs (AMD EPYC, Intel Xeon).", "vibrations by B3LYP-D4 in C-PCM water, in PySCF (29 atoms): 1,686 s on 32 vCPUs (AMD EPYC).", "a search of outer waters by a learned potential (OrbMol-v2, with a cheap continuum), 4 runs (53 to 65 atoms): 904 to 1,402 s each on 32 vCPUs (AMD EPYC, Intel Xeon).", "relaxation with outer waters by B3LYP-D4 in C-PCM water, in PySCF, 2 runs (59 to 65 atoms): 1,349 to 1,635 s each on 32 vCPUs (AMD EPYC).", "def2-TZVPD single points in PySCF, in three functionals in SMD water, 4 runs (53 to 65 atoms): 850 to 1,864 s each on 32 vCPUs (AMD EPYC, Intel Xeon).", "vibrations with outer waters by B3LYP-D4 in C-PCM water, in PySCF, 9 runs (59 to 65 atoms): 2,361 to 4,146 s each on 32 vCPUs (AMD EPYC, Intel Xeon).", "relaxation of the likeliest forms by B3LYP-D4 in C-PCM water, in PySCF (23 atoms): 658 s on 8 vCPUs (AMD EPYC).", "relaxation with outer waters by B3LYP-D4 in C-PCM water, in PySCF, 2 runs (53 to 59 atoms): 776 to 1,391 s each on 16 vCPUs (AMD EPYC).", "relaxation by B3LYP-D4 in C-PCM water, in PySCF (2 atoms): 17 s on 4 vCPUs (AMD EPYC)."]}